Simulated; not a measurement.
{"series": "Loss of a proton from M(III) with 1 × L-tartrate, at a net charge of 0", "what_changes": "the element M", "about": "These values are gathered from the members' own records, and the series may have further members that aren't given here. A pair of members is compared in the methods that have both. The methods disagree on it if two put it in opposite orders, each by more than any stated margin, and it's otherwise too close to tell if one is within that margin. Signs are counted likewise. A percentage is null where the mean size is within the margin. Agreement between methods doesn't show that they're right.", "quantities": [{"quantity": "pKa, with 12 outer waters", "methods_and_checks": ["Single points in def2-TZVPD and SMD water, with any CCSD(T) in a local approximation (DLPNO) and near its basis limit, on B3LYP-D4's structures and vibrations of the lowest forms that a learned potential proposed, at 25 °C. Any CCSD(T) has ωB97M-V's outer waters. All methods share their arrangements, which scatter by about 6 kJ/mol a solute, so small differences between members may be chance. Against 183 pKa values of complexes and oxoacids that were measured, or follow from measured constants, ωB97M-V's values with 12 outer waters were 1.6 powers of ten off on average (26% of their mean size), with a mean error of −0.3. The other methods' average misses were: PBE0-D3(BJ) 2.2, r²SCAN-D4 2.6, CCSD(T) 2.1 (on 81). Between like-charged cases that differ only in the ion or the ligand, the 1548 changes were off by 55% of their measured mean size, and 90% of the 1221 of a power of ten or more had the right sign. Within one oxidation state, the 563 changes were off by 80% of their measured mean size, and 85% of the 362 of a power of ten or more had the right sign. The check of ωB97M-V, whose marks were 2 powers of ten, 50% and 85%, was missed. "], "members": [{"member": "B", "note": "[B(C₄H₄O₆)(OH)] + H₂O ⇌ [B(C₄H₄O₆)(OH)₂]⁻ + H⁺.", "ωB97M-V": -2.0, "PBE0-D3(BJ)": -1.5, "r²SCAN-D4": -2.2, "CCSD(T)": -0.9}, {"member": "As", "note": "[As(C₄H₄O₆)(OH)] ⇌ [As(C₄H₃O₆)(OH)]⁻ + H⁺.", "ωB97M-V": 4.8, "PBE0-D3(BJ)": 3.5, "r²SCAN-D4": 3.8, "CCSD(T)": 5.4}, {"member": "Sb", "note": "[Sb(C₄H₄O₆)(OH)(H₂O)₂] ⇌ [Sb(C₄H₃O₆)(OH)(H₂O)]⁻ + H₂O + H⁺.", "ωB97M-V": 3.2, "PBE0-D3(BJ)": 2.1, "r²SCAN-D4": 2.0}], "agreement": {"margin": 0.5, "all methods": {"on_each_member's_sign": {"agree": 3, "disagree": 0}, "on_each_pair's_order": {"agree": 3, "disagree": 0}}, "PBE0-D3(BJ) against ωB97M-V": {"on_each_member's_sign": {"agree": 3, "disagree": 0}, "on_each_pair's_order": {"agree": 3, "disagree": 0}, "mean_difference": -0.633, "mean_absolute_difference_as_percent_of_the_mean_size": 29.0, "mean_absolute_difference_in_changes_between_members_as_percent_of_their_mean_size": 26.5}, "r²SCAN-D4 against ωB97M-V": {"on_each_member's_sign": {"agree": 3, "disagree": 0}, "on_each_pair's_order": {"agree": 3, "disagree": 0}, "mean_difference": -0.8, "mean_absolute_difference_as_percent_of_the_mean_size": 24.0, "mean_absolute_difference_in_changes_between_members_as_percent_of_their_mean_size": 14.7}, "CCSD(T) against ωB97M-V": {"on_each_member's_sign": {"agree": 2, "disagree": 0}, "on_each_pair's_order": {"agree": 1, "disagree": 0}, "mean_difference": 0.85, "mean_absolute_difference_as_percent_of_the_mean_size": 25.0, "mean_absolute_difference_in_changes_between_members_as_percent_of_their_mean_size": 7.4}}}, {"quantity": "pKa, with no outer waters", "methods_and_checks": ["Single points in def2-TZVPD and SMD water, with any CCSD(T) in a local approximation (DLPNO) and near its basis limit, on B3LYP-D4's structures and vibrations of the lowest forms that a learned potential proposed, at 25 °C. Each species' form was chosen by ωB97M-V, allowing for outer waters, and so needn't be its lowest without them, or in another method. Against 184 pKa values of complexes and oxoacids that were measured, or follow from measured constants, ωB97M-V's values with no outer waters were 3.7 powers of ten off on average (61% of their mean size), with a mean error of −1.6. The other methods' average misses were: PBE0-D3(BJ) 3.7, r²SCAN-D4 3.6, LC-ωPBE-D3(BJ) 3.8, CCSD(T) 4.3 (on 98). Between like-charged cases that differ only in the ion or the ligand, the 1583 changes were off by 91% of their measured mean size, and 87% of the 1256 of a power of ten or more had the right sign. Within one oxidation state, the 564 changes were off by 118% of their measured mean size, and 85% of the 363 of a power of ten or more had the right sign. The check of ωB97M-V, whose marks were 2 powers of ten, 50% and 85%, was missed. "], "members": [{"member": "B", "note": "[B(C₄H₄O₆)(OH)] + H₂O ⇌ [B(C₄H₄O₆)(OH)₂]⁻ + H⁺.", "ωB97M-V": -1.0, "PBE0-D3(BJ)": 1.1, "r²SCAN-D4": -0.5, "LC-ωPBE-D3(BJ)": 1.1, "CCSD(T)": 1.8}, {"member": "As", "note": "[As(C₄H₄O₆)(OH)] ⇌ [As(C₄H₃O₆)(OH)]⁻ + H⁺.", "ωB97M-V": 1.4, "PBE0-D3(BJ)": 3.3, "r²SCAN-D4": 2.1, "LC-ωPBE-D3(BJ)": 3.7, "CCSD(T)": 3.7}, {"member": "Sb", "note": "[Sb(C₄H₄O₆)(OH)(H₂O)] ⇌ [Sb(C₄H₃O₆)(OH)]⁻ + H₂O + H⁺.", "ωB97M-V": 1.8, "PBE0-D3(BJ)": 4.2, "r²SCAN-D4": 3.6, "LC-ωPBE-D3(BJ)": 3.9, "CCSD(T)": 3.2}], "agreement": {"margin": 0.5, "all methods": {"on_each_member's_sign": {"agree": 2, "disagree": 1}, "on_each_pair's_order": {"agree": 2, "disagree": 0, "too_close_to_tell": 1}}, "PBE0-D3(BJ) against ωB97M-V": {"on_each_member's_sign": {"agree": 2, "disagree": 1}, "on_each_pair's_order": {"agree": 2, "disagree": 0, "too_close_to_tell": 1}, "mean_difference": 2.13, "mean_absolute_difference_as_percent_of_the_mean_size": 152.4, "mean_absolute_difference_in_changes_between_members_as_percent_of_their_mean_size": 17.9}, "r²SCAN-D4 against ωB97M-V": {"on_each_member's_sign": {"agree": 2, "disagree": 0, "too_close_to_tell": 1}, "on_each_pair's_order": {"agree": 2, "disagree": 0, "too_close_to_tell": 1}, "mean_difference": 1.0, "mean_absolute_difference_as_percent_of_the_mean_size": 71.4, "mean_absolute_difference_in_changes_between_members_as_percent_of_their_mean_size": 46.4}, "LC-ωPBE-D3(BJ) against ωB97M-V": {"on_each_member's_sign": {"agree": 2, "disagree": 1}, "on_each_pair's_order": {"agree": 2, "disagree": 0, "too_close_to_tell": 1}, "mean_difference": 2.17, "mean_absolute_difference_as_percent_of_the_mean_size": 154.8, "mean_absolute_difference_in_changes_between_members_as_percent_of_their_mean_size": 7.1}, "CCSD(T) against ωB97M-V": {"on_each_member's_sign": {"agree": 2, "disagree": 1}, "on_each_pair's_order": {"agree": 2, "disagree": 0, "too_close_to_tell": 1}, "mean_difference": 2.17, "mean_absolute_difference_as_percent_of_the_mean_size": 154.8, "mean_absolute_difference_in_changes_between_members_as_percent_of_their_mean_size": 50.0}}}]}